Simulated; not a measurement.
{"formula": "Ba3Ni2O6", "space_group": "I4/mmm", "property": "magnetic moments under pressure", "method": {"name": "r²SCAN+U (U = 2.4 eV on Ni), from cells of slightly less and more volume with the shape and atoms relaxed, at 0 K", "program": "dft", "known_error": "In our tests of r²SCAN on three strongly magnetic metals, the net moment's fall with pressure was within 12% of the measured one in two of them, but three times too small in YFe₂, and in 29 crystals whose d ln m/d ln V was 1 or more, another meta-GGA found no magnetic order in half, and typically differed by a factor of two in the rest."}, "notes": ["The remaining notes are on the crystal's structure and ground state.", "r²SCAN+U can choose the wrong magnetic order, or give one to a crystal that really has none."], "caution": "The crystal's structure or ground state is in some doubt; see the notes after the results.", "structure": {"cell": {"a": 3.942, "c": 21.496}, "sites": [["Ba", "2a", 0, 0, 0], ["Ba", "4e", 0, 0, 0.1811], ["Ni", "4e", 0, 0, 0.3967], ["O", "4e", 0, 0, 0.3073], ["O", "8g", 0, 0.5, 0.0881]], "relaxed_in": "r²SCAN+U (U = 2.4 eV on Ni)", "starting_structure": "a calculated one from the Open Quantum Materials Database"}, "values": {"log_moment_slope_with_log_volume": 1.47, "hydrostatic_bulk_modulus_GPa": 96.5}, "ground_state": {"method": "r²SCAN+U", "program": "dft", "energy_above_hull_meV_per_atom": 64, "magnetic_order": "antiferromagnetic", "kind_of_order_is_decided_in_this_method": false}, "notes_on_the_results": {"notes": ["With 2% less and more volume (steps of 0.02 in ln V), and the shape and atoms relaxed, in the same magnetic order, the pressure changes by +2.04 and −1.82 GPa, which is a bulk modulus of 96.5 GPa. Each 1% of volume changes a by 0.30% and c by 0.40%.", "The integral of the spin density's size, which is 0.33 μB per atom, changes by −2.84% when squeezed and by +3.04% when stretched, so d ln m/d ln V is 1.47.", "The remaining notes are on the crystal's structure and ground state.", "The magnetic order is undecided, since the lowest states are too close to rank with confidence.", "The crystal comes out as a metal with its U, which suits insulators: a U favours moments, and an order of charges or orbitals that would open a gap can be missed."]}, "run_times": {"this_property": ["r²SCAN+U relaxation in a fixed cell, 7 runs (22 atoms, 324 k-points, spin-polarised): from 37 s to 58 s (both of those: 4 steps) on 16 vCPUs (AMD EPYC), summing to 5.4 min."]}}